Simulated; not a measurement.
{"property": "core-level binding energies and their shifts (XPS)", "surface": "bare Ir(111)", "species": "TiBr4 (titanium tetrabromide), adsorbed whole. Its Ti is bonded to 4 Ir of the surface; 3 of its Br are each bonded to 1 Ir of the surface.", "structure_from": "r²SCAN+rVV10 in our DFT code relaxed it, after a search with a learned potential. It's the lowest structure found in which the adsorbate stays whole, and its reactions, which may lead lower, weren't searched for. In that functional it lies at -2.87 eV from the clean slab and the free adsorbate.", "series": ["Core levels after adsorption of compounds of Ti on bare Ir(111), changing the ligands", "Core levels after adsorption of TiBr4 on the close-packed faces of bare metals, changing the metal"], "slab": "The slab was cut from the bulk crystal, with 4 atomic layers. The lowest 2 are held at the bulk's places. Here its cell has 64 Ir, Ti and 4 Br in all, on 1.02 nm², which makes 0.98 of the added species per nm².", "definition": "A binding energy is the energy that takes one electron out of that atom's core shell, with the other electrons relaxed and the nuclei held, as in the main line of an X-ray photoelectron spectrum (XPS). It counts from the Fermi level. For a shift from a gas, the clean face's work function is added. A shift is this line less the other, so that a positive one is a higher binding energy. Its initial-state part is the change in the depth of the shell's Kohn–Sham level without a hole, and its final-state part is the rest, which is negative where the hole is better screened. Satellites, multiplets and vibrations are left out.", "method": "Plane-wave PAW DFT in VASP 6.6.1, in r²SCAN, RPBE and PBEsol, all on that one structure, with a cutoff of 450 eV, real-space projectors, Gaussian smearing of 0.15 eV, a shifted 3×3 mesh, and the Coulomb kernel cut off across the vacuum. The PAW files are Ir, Ti_sv and Br_GW. Each energy is the difference of two self-consistent total energies, with and without the hole (ΔSCF). The hole is spherical and has no spin, and the rest of the core is frozen. The runs have no spin. The electron goes to the Fermi level. Our own classical correction, for a charge and its mirror image with the calculated dipole, takes out the repulsion of the hole's periodic images. Charges are Bader's, from critic2, and count the hole's own. They're only a rough guide to a shift, since a hole makes its atom's basin swell, and the border between two atoms of one element moves easily. So a species' gain of Bader electrons overstates what the hole draws from the slab, most of all where its atom is bonded to the surface. A bond here is a distance within about 0.4 Å of the sum of two covalent radii.", "scale": "The calculation gives only differences, so each functional is made to match one measured line of each element, which no shift depends on: Ti 2p3/2 at 453.8 eV from the Fermi level in titanium (as given by the X-Ray Data Booklet); Br 3d5/2 at 77.36 eV in HBr gas (as given by Beach, 1985); Ir 4f7/2 at 60.8 eV from the Fermi level in iridium (as given by the X-Ray Data Booklet).", "known_errors": "Our lab check was on faces of metals, clean and with atoms or small molecules. r²SCAN missed 19 measured shifts of the substrate's own top atoms by 0.07 eV on average, or 20% of their mean size (RPBE by 0.06 eV and PBEsol by 0.06 eV), and by 0.1 at most, and had the right sign in 15 of the 15 of 0.2 eV or more. It missed 34 binding energies by 0.20 eV on average, or 0.05% (RPBE by 0.26 eV and PBEsol by 0.27 eV), and by 0.7 at most. In a change of those from one species or surface to another it missed by 0.29 eV, or 23% of the changes' mean size. That met our own marks. It had no case like this one, with such a species on this sort of substrate, so these values' errors may be larger. A transition metal's own line in a compound is less sure: r²SCAN missed 6 measured shifts of Ti, Cr, Fe and Co between gases by 0.45 eV on average, or 18% (HSE06 by 0.30 eV). The scale of Ti is set in a metallic crystal, and carries over to other materials less well. On such scales r²SCAN's binding energies of gases were off from measurements by -0.1 to +0.1 eV for Sn, -1.2 to -0.3 eV for Ti, -1.1 to -0.3 eV for Cr, +0.3 to +0.4 eV for Fe and +0.2 to +0.9 eV for Co (at most 0.3%), and no other element was tested. A distance between such a line and another element's has that error too, and shifts between like compounds should be surer. On the molecules by which we chose the PAW files, r²SCAN's shifts differed on average from those of all-electron PySCF, whose whole core relaxes, by 0.09 eV for Ti (3%; 3 molecules; 0.10 eV in the final-state part alone) and 0.08 eV for Br (3%; 4 molecules; 0.01 eV in the final-state part alone). No all-electron calculation has tested the frozen core of Ir. In tests on Al, Cu or Ru, a line moved by 0.02 eV on average and 0.07 at most with the holes twice as far apart, at the same coverage (6 holes, in PBEsol); by 0.01 eV on average and 0.02 at most with a finer k-mesh (6 holes, in PBEsol); by 0.04 eV on average and 0.14 at most with a cutoff of 600 eV and exact projectors (6 holes, in r²SCAN). At the top of a tall species the holes' distance moved one by 0.11 eV. No thicker slab of a metal was tested. No shift of a surface species from a free molecule was checked against measurements, and such a one also has the error of the face's vacuum level. The lines are for this coverage, and include the field of the species in the other cells. In three PBEsol tests outside metals, a quarter of the coverage moved a line by 0.14 to 0.37 eV, or 14 to 27% of the species' change to the vacuum level. A line also depends on its structure: bonds 0.02 Å shorter moved one molecule's Hf 4f by 0.22 eV.", "substrate": {"about": "Its own lines are of a hole in a supercell of 64 atoms of the bulk crystal, at the slab's calculated lattice. The scales' crystals have lattices of their own, so even a pure metal's line can differ a little from the one that sets its scale.", "binding_energy_eV": {"Ir 4f7/2": {"r²SCAN": 60.81, "RPBE": 60.81, "PBEsol": 60.81}}, "clean_face's_work_function_eV": {"r²SCAN": 5.56, "RPBE": 5.35, "PBEsol": 5.64}, "work_function_with_the_species_in_r²SCAN_eV": 5.46}, "lines": [{"line": "Ti 2p3/2", "atom": "Ti1", "which_is": "Ti in TiBr4, bonded to 4 Br, and to 4 Ir of the surface", "atoms_like_it_with_itself": 1, "bond_lengths_ang": {"Br": [2.38, 2.59, 2.6, 2.6], "surface Ir": [2.35, 2.98, 3.3, 3.33]}, "height_over_the_clean_face's_outermost_heavy_atom_ang": 2.3, "doubt": "So cases with and without spin compare poorly.", "binding_energy_eV": {"RPBE": 454.99, "PBEsol": 454.96}, "shifts": [{"from": "free TiBr4's Ti bonded to 4 Br", "eV": {"RPBE": -3.4, "PBEsol": -3.15}, "initial-state_part_in_r²SCAN_eV": -0.55, "final-state_part_in_r²SCAN_eV": -2.92}], "in_r²SCAN": {"bader_charge_without_and_with_the_hole_e": [1.7, 1.34], "species'_gain_of_bader_electrons_with_the_hole": 1.16, "correction_for_the_hole's_images_already_included_eV": 0.0}}, {"line": "Br 3d5/2", "atom": "Br2", "which_is": "Br in TiBr4, bonded to Ti, and to Ir of the surface", "atoms_like_it_with_itself": 3, "bond_lengths_ang": {"Ti": [2.6], "surface Ir": [2.53]}, "height_over_the_clean_face's_outermost_heavy_atom_ang": 2.6, "binding_energy_eV": {"r²SCAN": 68.57, "RPBE": 68.68, "PBEsol": 68.67}, "shifts": [{"from": "free TiBr4's Br bonded to Ti", "eV": {"r²SCAN": -1.91, "RPBE": -1.92, "PBEsol": -1.73}, "initial-state_part_in_r²SCAN_eV": 0.51, "final-state_part_in_r²SCAN_eV": -2.42}], "in_r²SCAN": {"bader_charge_without_and_with_the_hole_e": [-0.39, 0.05], "species'_gain_of_bader_electrons_with_the_hole": 0.68, "range_of_the_like_atoms'_initial-state_shifts_from_this_one_eV": [0.0, 0.1], "correction_for_the_hole's_images_already_included_eV": -0.01}}, {"line": "Br 3d5/2", "atom": "Br3", "which_is": "Br in TiBr4, bonded to Ti", "atoms_like_it_with_itself": 1, "bond_lengths_ang": {"Ti": [2.38]}, "height_over_the_clean_face's_outermost_heavy_atom_ang": 3.7, "binding_energy_eV": {"r²SCAN": 68.08, "RPBE": 68.2, "PBEsol": 68.16}, "shifts": [{"from": "free TiBr4's Br bonded to Ti", "eV": {"r²SCAN": -2.4, "RPBE": -2.4, "PBEsol": -2.24}, "initial-state_part_in_r²SCAN_eV": -0.45, "final-state_part_in_r²SCAN_eV": -1.95}], "in_r²SCAN": {"bader_charge_without_and_with_the_hole_e": [-0.52, 0.05], "species'_gain_of_bader_electrons_with_the_hole": 0.68, "correction_for_the_hole's_images_already_included_eV": -0.07}}, {"line": "Ir 4f7/2", "atom": "Ir4", "which_is": "surface Ir bonded to 9 Ir, and to Br and Ti of the species", "atoms_like_it_with_itself": 3, "bond_lengths_ang": {"Ir": "2.70 to 2.78", "species Br": [2.54], "species Ti": [3.3]}, "height_over_the_clean_face's_outermost_heavy_atom_ang": 0.1, "binding_energy_eV": {"r²SCAN": 60.55, "RPBE": 60.56, "PBEsol": 60.57}, "shifts": [{"from": "the substrate's own line", "eV": {"r²SCAN": -0.26, "RPBE": -0.25, "PBEsol": -0.24}, "initial-state_part_in_r²SCAN_eV": -0.3, "final-state_part_in_r²SCAN_eV": 0.04}], "in_r²SCAN": {"bader_charge_without_and_with_the_hole_e": [0.01, -0.14], "range_of_the_like_atoms'_initial-state_shifts_from_this_one_eV": [-0.06, 0.01], "correction_for_the_hole's_images_already_included_eV": 0.0}}, {"line": "Ir 4f7/2", "atom": "Ir5", "which_is": "surface Ir bonded to 9 Ir, and to Ti of the species", "atoms_like_it_with_itself": 1, "bond_lengths_ang": {"Ir": "2.66 to 2.81", "species Ti": [2.35]}, "height_over_the_clean_face's_outermost_heavy_atom_ang": 0.1, "binding_energy_eV": {"r²SCAN": 60.5, "RPBE": 60.49, "PBEsol": 60.48}, "shifts": [{"from": "the substrate's own line", "eV": {"r²SCAN": -0.31, "RPBE": -0.32, "PBEsol": -0.32}, "initial-state_part_in_r²SCAN_eV": -0.53, "final-state_part_in_r²SCAN_eV": 0.22}], "in_r²SCAN": {"bader_charge_without_and_with_the_hole_e": [-0.37, -0.49], "correction_for_the_hole's_images_already_included_eV": 0.0}}], "agreement_of_the_functionals": {"shifts_whose_sign_they_agree_on": 5, "shifts_whose_sign_they_disagree_on": 0, "their_mean_span": "0.14 eV, or 8% of the shifts' mean size"}, "clean_face's_top_atoms'_binding_energies_in_r²SCAN_eV": ["Ir bonded to 9 Ir, 0.0 Å deep: 60.34", "Ir bonded to 12 Ir, 2.2 Å deep: 60.96"], "structure": {"about": "In Å, with z along the outward normal. The atoms with lines are numbered, and the rest of the species and the slab's nearest atoms follow.", "cell_ang": [[10.844, 0.0, 0.0], [-5.422, 9.391, 0.0], [0.0, 0.0, 21.0]], "atoms": ["Ti1 0.00 0.00 0.00", "Br2 -2.07 1.54 0.29", "Br3 -0.94 -1.62 1.46", "Ir4 2.36 -0.66 -2.21", "Ir5 -0.42 -0.68 -2.21", "Br 2.37 -1.02 0.30", "Br 1.29 2.24 0.28", "Ir -1.78 1.73 -2.22", "Ir 0.98 1.76 -2.20", "Ir -1.75 -2.99 -2.30", "Ir 3.66 0.13 -4.44", "Ir 0.94 -3.01 -2.31", "Ir 3.69 -3.00 -2.31", "Ir 5.05 -0.64 -2.30", "Ir -3.12 -0.67 -2.30", "Ir 2.32 -2.19 -4.46", "Ir 0.97 0.14 -4.40", "Ir -1.74 0.15 -4.45", "Ir -0.38 -2.20 -4.48", "Ir 3.71 1.72 -2.31", "Ir -3.09 -5.31 -2.31", "Ir 6.36 1.72 -2.30"]}, "run_times": ["the ground state of a slab in VASP, in PBEsol and then RPBE and then r²SCAN (69 atoms): 2,203 s on 16 vCPUs (AMD EPYC).", "a core hole of a slab in VASP, in PBEsol and then RPBE and then r²SCAN, 5 runs (69 atoms): 1,905 to 3,295 s each on 16 vCPUs (AMD EPYC, Intel Xeon)."]}